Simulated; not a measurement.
{"formula": "Cr4Fe5", "space_group": "I4/mmm", "property": "magnetic moments under pressure", "method": {"name": "r²SCAN, from cells of slightly less and more volume with the shape and atoms relaxed, at 0 K", "program": "dft", "known_error": "In our tests of r²SCAN on three strongly magnetic metals, the net moment's fall with pressure was within 12% of the measured one in two of them, but three times too small in YFe₂, and in 29 crystals whose d ln m/d ln V was 1 or more, another meta-GGA found no magnetic order in half, and typically differed by a factor of two in the rest."}, "notes": ["The remaining notes are on the crystal's structure and ground state.", "r²SCAN puts the magnetic metals Cr, Fe and Co too low in energy beside many of their compounds, so one that has been made can seem unstable, most of all where that element is among its competing phases.", "r²SCAN can give a metal moments that are too large, or that the real one lacks, and can choose the wrong order."], "caution": "Some of these results are doubtful; see the notes after them.", "structure": {"cell": {"a": 8.479, "c": 2.867}, "sites": [["Cr", "8i", 0.3391, 0, 0], ["Fe", "2a", 0, 0, 0], ["Fe", "8h", 0.3336, 0.3336, 0]], "relaxed_in": "r²SCAN", "starting_structure": "a calculated one from the Alexandria database"}, "values": {"log_moment_slope_with_log_volume": 1.2, "hydrostatic_bulk_modulus_GPa": 206}, "ground_state": {"method": "r²SCAN", "program": "dft", "energy_above_hull_meV_per_atom": 213, "magnetic_order": "ferrimagnetic"}, "notes_on_the_results": {"notes": ["With 2% less and more volume (steps of 0.02 in ln V), and the shape and atoms relaxed, in the same magnetic order, the pressure changes by +4.34 and −3.92 GPa, which is a bulk modulus of 206 GPa. Each 1% of volume changes a by 0.35% and c by 0.29%.", "The integral of the spin density's size, which is 1.67 μB per atom, changes by −2.40% when squeezed and by +2.40% when stretched, so d ln m/d ln V is 1.20. The net moment changes by −0.083 and +0.091 μB per formula unit.", "Its elastic constants didn't settle whether the structure is mechanically stable, and these results are for it with its symmetry kept.", "The remaining notes are on the crystal's structure and ground state.", "The search of magnetic orders also led to another form, with space group Immm and 11.96 Å³ per atom, which is 31 meV per atom lower, and which the energy above the hull doesn't count."]}, "run_times": {"this_property": ["r²SCAN relaxation in a fixed cell, 5 runs (9 atoms, 1,029 k-points, spin-polarised): from 6 s (1 step) to 40 s (4 steps) on 16 vCPUs, summing to 71 s."]}}